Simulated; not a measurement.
{"formula": "Y4Pd2O", "space_group": "I4/mmm", "property": "Bader charges", "method": {"name": "r²SCAN, with Bader's analysis of the density", "program": "our DFT code", "known_error": "In our tests on over 100 crystals, our DFT code's and VASP's mean charges of an element differed by 0.01 e in the median, and by about 0.3 e at most, in perchlorates, where our DFT code's match a calculation with all the electrons."}, "notes": ["Sites are numbered by element in the order of the structure's list, and are given only where an element's atoms differ by 0.05 e or more.", "A Bader charge is not an oxidation state: in a salt it's usually smaller, and in an alloy it also counts how the atoms share the space.", "Our own script averages the atoms' charges, and gives any maximum of the density on a bond between two like atoms of a non-metal or metalloid to those atoms.", "Electrons between the atoms, as in an electride, count as an atom's unless the density has a maximum there."], "caution": "The crystal's structure or ground state is in some doubt; see the notes after the results.", "values": {"mean_charges_e": {"Y": 1.58, "Pd": -2.39, "O": -1.55}, "charges_of_unlike_sites_e": {"Y1": 1.63, "Y2": 1.54}, "mean_basin_volumes_Å3": {"Y": 17.1, "Pd": 36.6, "O": 13.0}}, "structure": {"cell": {"a": 4.656, "c": 14.255}, "sites": [["Y", "4c", 0, 0.5, 0], ["Y", "4e", 0, 0, 0.184], ["Pd", "4e", 0, 0, 0.3733], ["O", "2a", 0, 0, 0]], "relaxed_in": "r²SCAN", "starting_structure": "a calculated one from the Alexandria database"}, "ground_state": {"method": "r²SCAN", "program": "our DFT code", "energy_above_hull_meV_per_atom": 99, "magnetic_order": "ferromagnetic", "kind_of_order_is_decided_in_this_method": false}, "notes_on_the_results": {"notes": ["The remaining notes are on the crystal's structure and ground state.", "Another structure of this formula, one from Alexandria in space group P2_1/m, lies 45 meV per atom below the crystal.", "The magnetic order is undecided, since a rougher run with opposed spins, which are slight within the atomic spheres, ended near or below parallel spins and wasn't followed up. DFT often gives a metal weak moments that the real one lacks, so this one's may not be real."]}, "run_times": {"this_property": ["Our DFT code, r²SCAN single point with Bader charges (7 atoms, 576 k-points, spin-polarised): 66 s on 4 vCPUs (Intel Xeon)."]}}